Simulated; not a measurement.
{"formula": "Hf3Co2", "space_group": "Immm", "property": "optical response and colour of a metal", "method": {"name": "r²SCAN", "program": "dft", "known_error": "In our tests on 21 metals, its reflectance near 633 nm missed the measured one by 4 percentage points in the median, but by 19 to 28 in copper, TiN and AuAl₂, and in an earlier test by 38 in VN."}, "notes": ["The spectrum is that of independent particles, without local fields or spin–orbit coupling. The free electrons' damping isn't calculated, but taken as 0.1 eV. The transitions between bands are smeared by 0.1 eV, and their lifetimes, which would smooth peaks and dips, are left out.", "A reflectance is a flat surface's at normal incidence, and the colour is that of its mirror reflection in daylight. They and ε are means over polarisations. The film is free-standing and has that mean ε, and the sunlight is AM1.5G. The sphere is far smaller than the wavelength, and a value for a range is a mean over photon energy.", "The lowest plasmon is taken as the first energy at which ε₁ rises through zero with an ε₂ under 2, or under 5 if that zero is sharp. The strongest peak of energy loss can lie far higher. Over 8 eV ε₁ often grazes zero, so the plasmon can be many eV wide, and another zero could have counted. Its energy hasn't been tested against measurement.", "The remaining notes are on the crystal's structure and ground state.", "r²SCAN puts the magnetic metals Cr, Fe and Co too low in energy beside many of their compounds, so one that has been made can seem unstable, most of all where that element is among its competing phases."], "values": {"unscreened_plasma_energy_of_free_electrons_eV": 3.74, "least_unscreened_plasma_energy_over_polarisations_eV": 3.36, "polarisation_of_plasmon_and_onset": "along b", "lowest_plasmon_eV": 17.3, "interband_onset_eV": null, "reflectance_percent": {"450 nm": 56, "550 nm": 58, "633 nm": 59, "650 nm": 58}, "permittivity_at_633_nm": {"ε1": 0.24, "ε2": 28}, "interband_ε2": {"0.5 eV": 56, "0.75 eV": 49, "1 eV": 47, "1.25 eV": 35, "1.5 eV": 29, "2 eV": 27, "3 eV": 15, "5 eV": 8.8}, "colour_CIELAB": {"L*": 81, "a*": 0, "b*": 2, "C*": 2}, "sunlight_absorbed_by_an_opaque_piece_percent": 39, "daylight_through_a_10_nm_film_percent": 19, "width_of_hyperbolic_range_eV": 0.0, "absorption_of_a_small_sphere_in_water_um2_per_um3": {"400 to 700 nm": 13, "700 to 1350 nm": 4.4}, "mean_interband_ε2_from_800_to_2500_nm": 43}, "structure": {"cell": {"a": 4.01, "b": 5.384, "c": 7.865}, "sites": [["Hf", "2a", 0, 0, 0], ["Hf", "4j", 0.5, 0, 0.2986], ["Co", "4h", 0, 0.2216, 0.5]], "relaxed_in": "r²SCAN", "starting_structure": "a calculated one from the Alexandria database"}, "ground_state": {"method": "r²SCAN", "program": "dft", "energy_above_hull_meV_per_atom": 171, "magnetic_order": "none"}, "notes_on_the_results": {"notes": ["The free electrons' plasma energy is 3.74 eV (3.4 along a, 4.0 along b and 3.8 along c). The plasmon is given for light polarised along b, where the crystal conducts best. That polarisation's ε₁ first rises through zero at 0.74 eV, but with an ε₂ of 48 that is too damped to count as a plasmon. The lowest zero that is sharp, or has little loss, is the plasmon at 17.30 eV.", "For light polarised along b, the ε₂ of the transitions between bands is already over 1 at 0.3 eV, the lowest energy that is looked at, so no onset is given. A clear window, in which it stays under 1 just above the plasmon, is looked for only where the plasmon lies under 5 eV.", "At 633 nm, by axis, ε is 2.9 + 28i along a, −1.1 + 30i along b and −1.0 + 25i along c. Depending on the polarisation, it reflects 57% along a, 61% along b and 58% along c, a contrast of 3 points by the unrounded values.", "The absorption of a small sphere of it in water has no strong, clear peak between 0.5 and 5 eV, but rises to 58 μm² per μm³ by 5 eV. The sphere's plasmon needs ε₁ near −3.5 and a small ε₂.", "From 0.53 eV to 1.76 eV, ε₁ is negative for one polarisation and positive for another, and that is the widest of several such stretches. But to count as hyperbolic it has to be larger in size than ε₂ in both, and no such range is 0.05 eV wide. Within that stretch it comes nearest at 0.69 eV, where ε is 10 + 51i along a, −4.4 + 48i along b and −13 + 63i along c."]}, "run_times": {"this_property": ["r²SCAN single point with independent-particle optics (5 atoms, 768 k-points, 384-point k-mesh for the optics, 108 bands, k·p interpolation between the k-points): 1.9 min on 4 vCPUs (Intel Xeon)."]}}